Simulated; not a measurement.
{"property": "formation energy and charge levels of a defect in a 2D semiconductor or insulator", "host": "monolayer WS₂ (2H)", "formula": "WS2", "defect": "vanadium (V) on a site of W beside P on a site of S", "symbol": "V_W–P_S", "series": ["Atoms on a site of W, beside P on a site of S, in monolayer WS₂, with what is put in changing", "Monolayers with V on the site of a cation beside P on the site of an anion, with the host changing"], "method": "Plane-wave PAW DFT in our DFT code, on a free-standing monolayer that repeats only in its plane, with no symmetry and no vibrations. r²SCAN+rVV10 made 73 rough relaxations in a cell of 48 sites at one k-point, from different sites, remade bonds, random moves and net spins, and from the lowest neutral shapes among 120 relaxations in a learned potential. The search had no starts from the learned potential PET-MAD. In 3,051 other cases its starts gave a neutral form over 0.1 eV (4% of a typical gap) below the other first starts' in 1.0%, and such a form of another defect in 2.4%. That test covered only neutral states. r²SCAN+rVV10 relaxed the lowest few at each charge in the main cell of 108 sites at Γ, and HSE06, which has no dispersion here, relaxed the lowest few of those, and each charge's shape at the next. r²SCAN+rVV10 also tried HSE06's lowest. rev-vdW-DF2 relaxed only r²SCAN+rVV10's lowest, or failing that HSE06's. Each of these three functionals has its own lattice, which is held. Forces were brought under 0.025 eV/Å. The charges from −2 to +2 were tried. The screened hybrid is a single point on HSE06's structure. It is r²SCAN with a share of exact exchange that follows the sheet's calculated screening, from 7% at short range to 100% at long range. Spin–orbit coupling is only in the values that name it, which are single points with any moment along the normal. Each listed charge's lowest state in the main cell was tested by our DFT code's search for lower electronic states. A charged cell is corrected to a lone defect by our own form of the dielectric-slab correction (after Komsa and others, Phys. Rev. X 4, 031044), with r²SCAN+rVV10's static polarisabilities and the far atoms' potentials.", "lab_check_and_known_error": "This kind missed its lab check for levels, sites and ionisation energies, and passed it for the type of doping. The levels were measured by tunnelling in Mo and W dichalcogenides on substrates, while these sheets are free, and are themselves uncertain by 0.1 to 0.35 eV. With spin–orbit shifts added, HSE06's one-electron levels missed 21 measured depths by 0.30 eV on average (14% of the gap, against a mark of 10%), mostly by being shallower, and ordered 87% of clearly different pairs rightly. Its charge transition levels missed 12 by 0.29 eV (15%), the screened hybrid's by 0.27 (14%), and both ordered only 55% rightly. HSE06 had the measured type of doping in 24 of 26 cases, and the site, shape or spin in 10 of 14, some of them measured on thicker crystals, and two hosts' ionisation energies missed by 3% on average. Before doubtful measurements were set aside those were 25 of 29, 10 of 15 and, for three hosts, 6%. No formation energy was checked against a measurement. In r²SCAN+rVV10, and mostly in Mo and W dichalcogenides, a cell about twice as large moved formation energies and levels by 0.02 eV on average (under 1% of the mean energy or gap), though a shallow carrier's can move by 0.2. In that functional VASP repeated 49 formation energies to 0.02 eV on average (0.7% of their mean size), and 99 levels to under 0.01 eV (0.3% of the gap). In 59 cases from across this kind, a search with three times the starts found an HSE06 state that was over 0.1 eV lower (4% of a typical gap) at 10 of 195 charges, by up to 0.85 eV, though at none in a Mo or W dichalcogenide.", "definitions": "A defect counts as named while its guests stay near their sites and no other atom leaves its own by most of a bond. Other defects of the same atoms, such as swaps, weren't searched in full. Charge transition levels are thermodynamic, between the lowest shapes and spins found at each charge, and include the weakly screened energy of charging a sheet in vacuum. Of the band gaps, only the screened hybrid's and G₀W₀'s have that energy too, so a level just beyond another method's edge (a negative depth) can be inside a free sheet's gap. The screened hybrid's depths can be a few tenths of an eV too large, as its gap is mostly wider than G₀W₀'s and lacks spin–orbit coupling. A substrate or a dielectric would narrow the gap, and make donors and acceptors shallower. A carrier spreads over the cell if its mean weight on the outer half of the atoms is over 60% of that on all. A charge that is only such a carrier isn't counted, and a method that doesn't hold a charge has no value for its levels. A defect that is positive at mid-gap acts as a donor, and one that is negative as an acceptor, while a neutral one may still be a deep trap. There two charges are given where a level lies within 0.1 eV, and a neutral defect's spread carrier counts as given up. The screening length is 2π times the in-plane polarisability. One-electron levels are Kohn–Sham eigenvalues above that method's valence band, aligned by the far atoms with no charge correction. They're among the ten bands on either side of the last filled one, less those that spread over the cell. Without spin or spin–orbit coupling each holds two electrons. HSE06's solid reservoirs have r²SCAN+rVV10's cells, which are scaled to its own minimum unless they hold layers, chains or molecules. In a limit that is rich in one of the host's elements, the monolayer sets the other's, and no further compound is considered. A method in which the monolayer is unstable against its elements has no such limits. Heights count from the bent sheet, and nearest atoms are in Å from the defect's middle, with z along the normal. Moments are Hirshfeld's. A small v is a vacancy.", "notes": ["HSE06 suits metals poorly, so its formation energies that rest on metallic vanadium are less sure, though the levels don't rest on that. In HSE06, r²SCAN+rVV10 and rev-vdW-DF2 that metal has a cohesion of about 3.5, 4.9 and 5.6 eV an atom.", "At the charge +2, HSE06 didn't hold a further hole at the defect."], "host_values": {"lattice_constants_Å": {"HSE06": [3.159], "r²SCAN+rVV10": [3.17], "rev-vdW-DF2": [3.173]}, "bonds_in_HSE06_Å": {"W–S": [2.4]}, "band_gap_eV": {"HSE06": 2.36, "screened hybrid": 2.93, "r²SCAN+rVV10": 1.97, "rev-vdW-DF2": 1.86, "r²SCAN+rVV10 with spin–orbit coupling": 1.71, "G₀W₀ from r²SCAN, on HSE06's structure": 2.7}, "valence_band_from_the_vacuum_eV": {"HSE06": -6.11, "screened hybrid": -6.43, "r²SCAN+rVV10": -5.95, "rev-vdW-DF2": -5.93, "r²SCAN+rVV10 with spin–orbit coupling": -5.72}, "static_screening_length_in_r²SCAN+rVV10_Å": 37.7, "formation_energy_eV_per_formula_unit": {"HSE06": -2.74, "r²SCAN+rVV10": -2.55, "rev-vdW-DF2": -2.49}}, "formation_energy_when_neutral_eV": {"from non-magnetic bcc V, black P, bcc W and α-S": {"HSE06": 2.04, "r²SCAN+rVV10": 2.0, "rev-vdW-DF2": 2.04}, "on the two limits": "They are lower bounds, since a guest's own compounds with the host's elements may form first, which can raise them by several eV.", "W-rich, with V from non-magnetic bcc V and P from black P": {"HSE06": 0.66, "r²SCAN+rVV10": 0.73, "rev-vdW-DF2": 0.8}, "S-rich, with V from non-magnetic bcc V and P from black P": {"HSE06": -0.71, "r²SCAN+rVV10": -0.54, "rev-vdW-DF2": -0.45}}, "energy_to_part_it_into_its_two_neutral_defects_eV": {"HSE06": 0.2, "r²SCAN+rVV10": 0.1, "rev-vdW-DF2": 0.11}, "charge_with_the_Fermi_level_at_mid_gap": {"HSE06": "-1", "screened hybrid": "-1", "r²SCAN+rVV10": "-1", "rev-vdW-DF2": "-1"}, "charges_stable_within_the_gap": {"HSE06": [0, -1, -2], "screened hybrid": [1, 0, -1, -2]}, "charge_transition_levels": [{"transition": "(+1/0)", "caution": "Some of these results are doubtful; see the notes after them.", "from_the_vacuum_eV": {"HSE06": -6.26, "screened hybrid": -6.27, "r²SCAN+rVV10": -6.17, "rev-vdW-DF2": -6.18}, "above_the_valence_band_eV": {"HSE06": -0.15, "screened hybrid": 0.16, "r²SCAN+rVV10": -0.22, "rev-vdW-DF2": -0.25}, "below_the_conduction_band_eV": {"HSE06": 2.51, "screened hybrid": 2.76, "r²SCAN+rVV10": 2.2, "rev-vdW-DF2": 2.11}, "notes_on_the_results": {"caution": ["The defect overlaps its images, so this value depends on the cell's size. In r²SCAN+rVV10 it moves by -0.17 eV from Γ to the zone's boundary."]}}, {"transition": "(0/-1)", "from_the_vacuum_eV": {"HSE06": -5.33, "screened hybrid": -5.35, "r²SCAN+rVV10": -5.3, "rev-vdW-DF2": -5.34, "r²SCAN+rVV10 with spin–orbit coupling": -5.21}, "above_the_valence_band_eV": {"HSE06": 0.78, "screened hybrid": 1.08, "r²SCAN+rVV10": 0.65, "rev-vdW-DF2": 0.59, "r²SCAN+rVV10 with spin–orbit coupling": 0.51}, "below_the_conduction_band_eV": {"HSE06": 1.58, "screened hybrid": 1.84, "r²SCAN+rVV10": 1.32, "rev-vdW-DF2": 1.28, "r²SCAN+rVV10 with spin–orbit coupling": 1.2}}, {"transition": "(-1/-2)", "from_the_vacuum_eV": {"HSE06": -4.13, "screened hybrid": -4.16, "r²SCAN+rVV10": -4.14, "rev-vdW-DF2": -4.24, "r²SCAN+rVV10 with spin–orbit coupling": -4.13}, "above_the_valence_band_eV": {"HSE06": 1.99, "screened hybrid": 2.28, "r²SCAN+rVV10": 1.81, "rev-vdW-DF2": 1.69, "r²SCAN+rVV10 with spin–orbit coupling": 1.59}, "below_the_conduction_band_eV": {"HSE06": 0.38, "screened hybrid": 0.65, "r²SCAN+rVV10": 0.17, "rev-vdW-DF2": 0.18, "r²SCAN+rVV10 with spin–orbit coupling": 0.12}}], "agreement_of_the_methods": "HSE06, r²SCAN+rVV10 and rev-vdW-DF2 agree on the sign of the formation energy from the elements, and span 0.04 eV, or 2% of the largest. HSE06, screened hybrid, r²SCAN+rVV10 and rev-vdW-DF2 agree on its charge at mid-gap. From the vacuum, the 4 functionals' (+1/0) levels span 0.10 eV, or 4% of HSE06's gap. From the vacuum, the 4 functionals' (0/-1) levels span 0.05 eV, or 2% of HSE06's gap. From the vacuum, the 4 functionals' (-1/-2) levels span 0.11 eV, or 5% of HSE06's gap.", "states": [{"charge": 1, "method": "HSE06", "net_spin_μB": 3, "structure": "One V lies on a site of W, with 5 S at 2.34 and 2.38 (×4) Å, 1 P at 2.42 Å and 6 W at 3.16 (×2) and 3.20 (×4) Å. One P lies on a site of S, with 1 V at 2.42 Å and 2 W at 2.42 Å. The two sites are 2.40 Å apart. The V and the P are 2.42 Å apart.", "largest_moments_μB": ["V 1.25", "W 0.16", "W 0.16", "W 0.15", "W 0.15", "W 0.14", "W 0.14"], "Bader_charges_e": ["V +1.40", "P -0.51"], "one_electron_levels_in_the_gap_eV": {"HSE06": ["1.96: up, empty, 50% on W, 26% on V, 22% on S", "2.28: up, empty, 35% on V, 31% on W, 28% on S, 5% on P", "0.38: down, empty, 60% on W, 29% on S, 8% on V", "0.50: down, empty, 53% on W, 31% on S, 12% on V", "0.88: down, empty, 42% on W, 29% on S, 16% on V, 14% on P"]}, "charge_correction_eV": 0.73, "nearest_atoms": ["V 0.00 -0.90 -0.05", "P 0.00 0.90 1.57", "S 0.00 0.90 -1.55", "S -1.56 -1.81 1.50", "S 1.56 -1.81 1.50", "S 1.59 -1.82 -1.54", "S -1.59 -1.82 -1.54", "W 1.56 1.85 -0.01", "W -1.56 1.85 -0.01", "S 3.15 0.91 1.55", "S -3.15 0.91 1.55", "S -1.58 3.66 1.56", "S 1.58 3.66 1.56", "W 1.62 -3.66 -0.01", "W -1.62 -3.66 -0.01", "W 3.19 -0.93 0.00", "W -3.19 -0.93 0.00"], "next_states_found": [{"higher_by_eV": {"HSE06": 0.12}, "net_spin_μB": 1, "structure": "One V lies 0.09 Å sideways from a site of W, with 1 P at 2.31 Å, 5 S at 2.35 (×4) and 2.41 Å and 6 W at 3.09 (×2), 3.19 (×2) and 3.31 (×2) Å. One P lies 0.18 Å inwards and 0.05 Å sideways from a site of S, with 1 V at 2.31 Å and 2 W at 2.36 Å. The two sites are 2.40 Å apart. The V and the P are 2.31 Å apart. Its moments are opposed (a broken-symmetry state), so this isn't a true gap between multiplets."}]}, {"charge": 0, "method": "HSE06", "net_spin_μB": 2, "structure": "One V lies on a site of W, with 5 S at 2.34 and 2.38 (×4) Å, 1 P at 2.43 Å and 6 W at 3.12 (×2), 3.18 (×2) and 3.21 (×2) Å. One P lies on a site of S, with 2 W at 2.41 Å and 1 V at 2.43 Å. The two sites are 2.40 Å apart. The V and the P are 2.43 Å apart.", "largest_moments_μB": ["V 1.06", "W 0.16", "W 0.16", "P 0.13", "W 0.05"], "Bader_charges_e": ["V +1.40", "P -0.51"], "one_electron_levels_in_the_gap_eV": {"HSE06": ["2.11: up, empty, 54% on W, 23% on V, 21% on S", "0.66: down, empty, 51% on W, 33% on S, 12% on V", "0.92: down, empty, 39% on W, 27% on S, 17% on P, 17% on V"], "r²SCAN+rVV10 with spin–orbit coupling": ["0.19: empty", "0.36: empty", "1.62: empty"]}, "nearest_atoms": ["V 0.00 -0.90 -0.05", "P 0.00 0.90 1.58", "S 0.00 0.89 -1.55", "S 1.56 -1.82 1.50", "S -1.56 -1.82 1.50", "S -1.58 -1.83 -1.54", "S 1.58 -1.83 -1.54", "W 1.57 1.80 -0.01", "W -1.57 1.80 -0.01", "S 3.16 0.90 1.56", "S -3.16 0.90 1.56", "S -1.58 3.64 1.55", "S 1.58 3.64 1.55", "W -3.18 -0.91 -0.01", "W 3.18 -0.91 -0.01", "W -1.62 -3.66 -0.01", "W 1.62 -3.66 -0.01"], "next_states_found": [{"higher_by_eV": {"HSE06": 0.18}, "net_spin_μB": 0, "structure": "One V lies 0.05 Å sideways from a site of W, with 5 S at 2.34 (×3), 2.35 and 2.39 Å, 1 P at 2.35 Å and 6 W at 3.12 (×2), 3.18, 3.21 (×2) and 3.23 Å. One P lies 0.08 Å inwards from a site of S, with 1 V at 2.35 Å and 2 W at 2.36 Å. The two sites are 2.40 Å apart. The V and the P are 2.35 Å apart."}]}, {"charge": -1, "method": "HSE06", "net_spin_μB": 1, "structure": "One V lies on a site of W, with 5 S at 2.34 (×4) and 2.36 Å, 1 P at 2.44 Å and 6 W at 3.14 (×2) and 3.17 (×4) Å. One P lies on a site of S, with 2 W at 2.40 Å and 1 V at 2.44 Å. The two sites are 2.40 Å apart. The V and the P are 2.44 Å apart.", "largest_moments_μB": ["V 0.73", "P 0.13", "W 0.08", "W 0.08"], "Bader_charges_e": ["V +1.40", "P -0.53"], "one_electron_levels_in_the_gap_eV": {"HSE06": ["0.02: up, filled, 50% on W, 35% on S, 10% on V, 5% on P", "0.14: up, filled, 59% on W, 28% on S, 10% on V", "0.22 (×2): down, filled, 58% on W, 30% on S, 9% on V", "1.09: down, empty, 38% on W, 27% on S, 18% on P, 17% on V"], "r²SCAN+rVV10 with spin–orbit coupling": ["0.18: filled", "0.47: empty"]}, "charge_correction_eV": 0.8, "nearest_atoms": ["V 0.00 -0.92 -0.03", "P 0.00 0.92 1.57", "S 1.54 -1.79 1.51", "S -1.54 -1.79 1.51", "S 1.57 -1.80 -1.54", "S -1.57 -1.80 -1.54", "S 0.00 0.90 -1.54", "W -1.56 1.84 0.00", "W 1.56 1.84 0.00", "W -1.58 -3.63 -0.01", "W 1.58 -3.63 -0.01", "S -3.15 0.92 1.56", "S 3.15 0.92 1.56", "S -1.57 3.67 1.55", "S 1.57 3.67 1.55", "W 3.17 -0.90 0.00", "W -3.17 -0.89 0.00"]}, {"charge": -2, "method": "HSE06", "net_spin_μB": 0, "structure": "One V lies on a site of W, with 5 S at 2.34 Å, 1 P at 2.38 Å and 6 W at 3.15 (×4) and 3.16 (×2) Å. One P lies 0.06 Å sideways from a site of S, with 1 V at 2.38 Å and 2 W at 2.44 Å. The two sites are 2.40 Å apart. The V and the P are 2.39 Å apart.", "Bader_charges_e": ["V +1.39", "P -0.59"], "one_electron_levels_in_the_gap_eV": {"HSE06": ["0.36: filled, 59% on W, 29% on S, 9% on V", "0.41: filled, 50% on W, 30% on S, 12% on V, 8% on P", "0.50: filled, 35% on W, 27% on S, 24% on V, 14% on P"], "r²SCAN+rVV10 with spin–orbit coupling": ["0.08 (×2): filled", "0.30 (×2): filled", "0.40 (×2): filled"]}, "charge_correction_eV": 3.22, "nearest_atoms": ["V 0.00 -0.88 -0.03", "P 0.00 0.88 1.58", "S 1.53 -1.76 1.51", "S -1.53 -1.76 1.51", "S 0.00 0.89 -1.55", "S -1.55 -1.78 -1.54", "S 1.55 -1.78 -1.55", "W -1.57 1.84 -0.01", "W 1.57 1.84 -0.01", "S -1.57 3.65 1.55", "S 1.57 3.65 1.55", "S 3.14 0.93 1.54", "S -3.14 0.93 1.55", "W 1.58 -3.62 -0.01", "W -1.58 -3.62 -0.01", "W 3.15 -0.89 -0.01", "W -3.15 -0.89 -0.01"]}], "run_times": ["r²SCAN+rVV10 single point in our DFT code (48 atoms): 13 s on 4 vCPUs (AMD EPYC).", "r²SCAN+rVV10 rough relaxations of the search, up to eight in turn, in our DFT code, 18 runs (48 atoms): 52 to 1,601 s each on 4 vCPUs (AMD EPYC 9755).", "relaxations with a learned potential, and not DFT (48 atoms): 3 s on one shared H100.", "r²SCAN+rVV10 single point in our DFT code, 6 runs (108 atoms): 21 to 135 s each on 16 vCPUs (AMD EPYC, AMD EPYC 9755, Intel Xeon 6975P-C).", "r²SCAN+rVV10 relaxation in our DFT code, 12 runs (108 atoms): 80 to 355 s each on 16 vCPUs (AMD EPYC 9755, Intel Xeon 6975P-C).", "HSE06 single point in our DFT code (108 atoms): 15 s on one H200.", "HSE06 relaxation in our DFT code, 8 runs (108 atoms): 14 to 23 s each on one H100.", "HSE06 search for a lower electronic state in our DFT code, 5 runs (108 atoms): 39 to 157 s each on one H100.", "r²SCAN+rVV10 search for a lower electronic state in our DFT code, 5 runs (108 atoms): 277 to 966 s each on 16 vCPUs (AMD EPYC 9755, Intel Xeon 6975P-C).", "screened hybrid single point in our DFT code (108 atoms): 20 s on one H200.", "screened hybrid single point with a search for a lower electronic state in our DFT code, 4 runs (108 atoms): 35 to 85 s each on one H100.", "rev-vdW-DF2 single point in our DFT code (108 atoms): 19 s on 16 vCPUs (AMD EPYC).", "rev-vdW-DF2 relaxation with a search for a lower electronic state in our DFT code, 4 runs (108 atoms): 97 to 311 s each on 16 vCPUs (AMD EPYC 9755, Intel Xeon Platinum 8375C, Intel Xeon Platinum 8488C).", "r²SCAN+rVV10 spin–orbit single point in our DFT code (108 atoms): 9 s on one H200.", "r²SCAN+rVV10 spin–orbit single point with a search for a lower electronic state in our DFT code, 4 runs (108 atoms): 17 to 37 s each on one H100."]}